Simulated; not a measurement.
{"formula": "Pd4Ag3Ga", "space_group": "I4/mmm", "property": "plasma frequency and Fermi velocity", "method": {"name": "r²SCAN", "program": "The DFT code and BoltzTraP2 26.3.1", "known_error": "In our tests on 28 metals, its plasma frequencies missed the measured ones by 13% in the median and were mostly too high, most of all in the magnets Fe and FeSn, at 1.7 and 2.6 times the measured."}, "notes": ["BoltzTraP2 interpolated the bands from 1066 irreducible k-points. The sums over the Fermi surface are at 300 K, without spin–orbit coupling. The plasma frequency is Drude's, unscreened. All electrons are taken to have one mean free path λ, which isn't calculated. Correlations that make electrons heavier are left out."], "values": {"plasma_frequency_eV": 5.17, "rms_fermi_velocity_1e5_m_per_s": 8.05, "resistivity_times_mean_free_path_1e-16_ohm_m2": 16.0, "lowest_plasma_frequency_eV": 4.93, "highest_plasma_frequency_eV": 5.63, "resistivity_times_mean_free_path_along_best_axis_1e-16_ohm_m2": 13.4, "resistivity_times_mean_free_path_along_worst_axis_1e-16_ohm_m2": 17.8}, "structure": {"cell": {"a": 4.231, "c": 13.956}, "sites": [["Pd", "8g", 0, 0.5, 0.1172], ["Ag", "2a", 0, 0, 0], ["Ag", "4e", 0, 0, 0.2495], ["Ga", "2b", 0, 0, 0.5]], "relaxed_in": "r²SCAN", "starting_structure": "a calculated one from the Alexandria database"}, "ground_state": {"method": "r²SCAN", "program": "dft", "energy_above_hull_meV_per_atom": 31, "magnetic_order": "none"}, "notes_on_the_results": {"notes": ["The plasma frequency is 4.93 eV in the ab plane and 5.63 along c, with a root mean square of 5.17. On their own k-mesh, these sums have 0.25 states per eV and atom at the Fermi level.", "The resistivity times λ is 17.8 × 10⁻¹⁶ Ω m² in the ab plane and 13.4 along c, with a harmonic mean of 16.0."]}, "run_times": {"this_property": ["r²SCAN single point with band energies, 2 runs (8 atoms, 400 k-points): 11 s (bands at 65 k-points) and 17 s (bands at 161 k-points) on 4 vCPUs (AMD EPYC).", "r²SCAN single point with band energies, 5 runs (8 atoms, 400 k-points): from 14 s (bands at 387 k-points) to 20 s (bands at 1,066 k-points) on 16 vCPUs (AMD EPYC), summing to 83 s.", "BoltzTraP2, band interpolation and Boltzmann transport, 4 runs (8 atoms, 4 bands): from 11 s (161 irreducible k-points) to 13 s (1,066 irreducible k-points) on 4 vCPUs (AMD EPYC), summing to 49 s.", "Together these used 27 vCPU-minutes."]}}